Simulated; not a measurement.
{"formula": "Cu2Al2Te3Se", "space_group": "C2", "property": "point defect", "of": {"defect": "Er on Cu's site"}, "method": {"name": "HSE06 supercell at one k-point, with the atoms held where r²SCAN+rVV10 left them after a search in PBEsol, and corrected for its size, with the 4f electrons of Er held in the core, as many as Er³⁺ has", "program": "VASP 6.6.1, with our DFT code for the band gap and the permittivities, and pydefect 0.10.1 for the correction", "known_error": "This sort of defect wasn't checked systematically, but donors' levels deeper than 0.1 eV were 0.3 eV from measured ones on average, and anion vacancies' 0.5 eV; any level at which the 4f shell of Er gains or loses an electron is missing, and so is any charge that needs one."}, "notes": ["Charges from +2 to −4 were calculated, in a supercell of 48 atoms whose images lie 11.0 Å apart. There, at one mean-value k-point, away from Γ, VASP relaxed 26 defect structures with PBEsol, and then, with r²SCAN+rVV10, the best at each charge that the defect held. A relaxation stops, often at its first step in the second functional, once it is predicted to gain under 4 meV more in the first or 8 meV in the second, and that gain is counted. One that runs out of steps may have up to 50 meV left. The size correction (after Kumagai and Oba) uses a static permittivity of 9.7 to 10.1 by axis.", "Only the nearest neighbours are listed, so longer bonds may be left out.", "The remaining notes are on the crystal's structure and ground state.", "r²SCAN+rVV10 puts Cu's and Ag's filled d levels too high, so such a compound's gap is typically 0.6 to 1.1 eV too narrow, and can close."], "caution": "Some of these results are doubtful; see the notes after them.", "structure": {"cell": {"a": 13.076, "b": 5.901, "c": 5.909, "beta": 116.39}, "sites": [["Cu", "4c", 0.1195, 0, 0.8569], ["Al", "4c", 0.1204, 0.474, 0.3827], ["Te", "2a", 0, 0.7421, 0], ["Te", "4c", 0.2498, 0.7359, 0.7594], ["Se", "2b", 0, 0.236, 0.5]], "relaxed_in": "r²SCAN+rVV10", "starting_structure": "a calculated one from the Open Quantum Materials Database"}, "values": {"host_band_gap_eV": 2.05, "stable_charges": [2, 0, -2], "further_charges_may_be_stable": true, "transition_levels": [{"charges": "+2/0", "above_valence_band_eV": 0.98, "below_conduction_band_eV": 1.06}, {"charges": "0/-2", "above_valence_band_eV": 1.91, "below_conduction_band_eV": 0.13}]}, "ground_state": {"method": "r²SCAN+rVV10", "program": "our DFT code", "energy_above_hull_meV_per_atom": 13, "magnetic_order": "none"}, "notes_on_the_results": {"notes": ["VASP then ran HSE06 on five of the defect's structures and on the perfect cell, with the atoms held. Those are the states that were stable in r²SCAN or might become so, and the hybrid hasn't tested any other charge. The valence-band top is the perfect cell's highest level, moved by r²SCAN's step from its k-point to the true top, and the gap of 2.0 eV is HSE06's by our DFT code. These values leave out spin–orbit coupling, which narrows the ground state's gap by 0.10 eV.", "As the Fermi level rises through the gap, the defect's charge goes from +2 to 0, then −2. (+2/0) lies 0.98 eV above the valence-band top and 1.06 eV below the conduction-band bottom. It takes more than one electron at once, but there the charge +1 lies 0.06 eV higher, so near that a negative U isn't shown. (0/−2) lies 1.91 eV above the valence-band top and 0.13 eV below the conduction-band bottom. It takes more than one electron at once (negative U), and there the charge −1 lies 0.10 eV higher.", "Counting from the valence-band top, the study from r²SCAN+rVV10's energies, in the same gap, has (+2/0) at 1.01 eV; (0/−2) at 1.99 eV.", "At a charge of +2, it has 1 Se at 2.63 Å, 3 Te at 2.86 to 3.14 Å and 1 Cu at 3.09 Å, where Cu had 1 Se at 2.43 Å and 3 Te at 2.57 Å, and lies 0.9 Å off the site. At a charge of 0, it has 1 Se at 2.71 Å, 3 Te at 2.88 to 3.31 Å, 1 Cu at 3.06 Å and 2 Al at 3.07 to 3.12 Å, where Cu had 1 Se at 2.43 Å and 3 Te at 2.57 Å, and lies 1.2 Å off the site. At a charge of −2, it has 1 Se at 2.72 Å, 3 Al at 2.92 to 3.18 Å, 3 Te at 2.94 to 3.29 Å and 1 Cu at 3.12 Å, where Cu had 1 Se at 2.43 Å and 3 Te at 2.57 Å, and lies 1.1 Å off the site, and one Al atom has moved 1.5 Å towards the defect's site.", "At a charge of −4 at least one starting structure didn't settle, or rearranged the whole cell, and is left out. The 4f electrons of Er are held in the core, so any band edge, level or trapping that they would bring is left out. That near the conduction-band bottom, and at so high a charge, (0/−2) may not lie in the gap at all, given the error of the correction for the cell's size."]}, "run_times": {"this_property": ["Our DFT code, r²SCAN single point, 2 runs (8 atoms): 12 s (48 k-points) and 21 s (200 k-points) on 4 vCPUs (AMD EPYC).", "Our DFT code, r²SCAN single point with band energies, 3 runs (8 atoms): from 11 s (48 k-points, bands at 20 k-points) to 24 s (48 k-points, bands at 106 k-points) on 4 vCPUs (AMD EPYC), summing to 57 s.", "Our DFT code, HSE06 single point with band energies (8 atoms, 75 k-points, bands at 3 k-points): 2.0 min on 16 vCPUs (AMD EPYC).", "Our DFT code, r²SCAN DFPT Γ-point phonons, permittivity and Born charges with their ground state (8 atoms, 128 k-points, further k-points of its own for the field's response): 1.7 min on 16 vCPUs (AMD EPYC).", "pydefect, finite-size charge corrections, 30 runs: 2 to 3 s each on 4 vCPUs, summing to 68 s.", "Its runs, timed or not, include those on the perfect crystal, and the semilocal search for the defect's structures."]}}